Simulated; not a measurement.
{"formula": "CaCuIn2", "space_group": "Cmcm", "property": "surface energy and work function", "of": {"face": "(0 0 1)", "terminations": ["half a plane of In, with In at 0.77 Å beneath it as cut", "half a plane of In, with CaCu at 1.47 Å beneath it as cut"]}, "method": {"name": "r²SCAN on a slab", "program": "dft", "known_error": "In our r²SCAN tests, work functions were 0.2 eV too low on average and up to 0.7 (37 faces of 16 crystals), and five elements' mean surface energies within 21% of measurement; compounds' are untested."}, "notes": ["The surface stress is rough: in our test on one face of a metal, it went from 0.8 to 1.9 N/m with the mesh and the thickness.", "The cut leaves half of one plane on each side, and a face that ends in a whole plane can have very different values.", "The slab's two sides differ, so its energy and stress are their means, and any pair of numbers is in the order of the terminations.", "The slab is bare and stoichiometric. A learned potential (PET-OMat) chose its cut and starting positions, from which r²SCAN relaxed it, with its middle held. A reconstruction may have been missed, and no other thickness was tried."], "values": {"mean_surface_energy_J_per_m2": 1.05, "work_function_eV": [4.32, 3.95], "mean_tensile_surface_stress_averaged_over_directions_N_per_m": 1.1, "outer_atoms_move_out_from_slab_middle_A": [{"In": -0.13}, {"In": -0.05}]}, "structure": {"cell": {"a": 4.432, "b": 10.74, "c": 7.431}, "sites": [["Ca", "4c", 0, 0.067, 0.25], ["Cu", "4c", 0, 0.7846, 0.25], ["In", "8f", 0, 0.3557, 0.0516]], "relaxed_in": "r²SCAN", "starting_structure": "a measured one from the Crystallography Open Database", "slab": {"atoms": 32, "thickness_A": 14.9, "surface_cell": {"a": 5.81, "b": 8.55, "gamma": 73.5}}}, "ground_state": {"method": "r²SCAN", "program": "dft", "energy_above_hull_meV_per_atom": 39, "magnetic_order": "none"}, "notes_on_the_results": {"notes": ["The cut breaks 18.9 Ca–In (3.26 to 3.50 Å), 10.5 Cu–In (2.70 to 2.77 Å) and 8.4 In–In (2.95 to 3.26 Å) bonds per nm², for the two new faces together.", "Another cut of this face gives 1.05 J/m², as the mean of its two sides.", "Another cut of this face gives 1.12 J/m²."]}, "run_times": {"this_property": ["The learned potential PET-OMat, first guess at the structure, which DFT may not use (8 atoms): 8 s on 4 vCPUs (AMD EPYC).", "The learned potential PET-OMat, screening and relaxations of candidate slabs, 3 runs (at most 112 atoms): from 27 s (1 face) to 1.9 min (14 faces) on 16 vCPUs, summing to 3.0 min.", "r²SCAN relaxation in a fixed cell, 5 runs (cell with vacuum): from 26 s (24 atoms, 45 k-points, 4 steps) to 1.7 min (32 atoms, 35 k-points, 5 steps) on 16 vCPUs (AMD EPYC), summing to 3.9 min.", "r²SCAN single point, 9 runs: from 14 s (8 atoms, 1,521 k-points) to 2.1 min (32 atoms, 70 k-points, cell with vacuum) on 16 vCPUs (AMD EPYC), summing to 6.1 min.", "Together these used 3.5 vCPU-hours.", "These runs were for 5 cuts of its faces together."]}}